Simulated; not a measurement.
{"title": "On CoCl₂(10-14), one Co atom takes 2 THF", "sort": "ligand addition", "process": "A model of a step in thermal atomic layer etching. Materials and reagents are varied systematically, so this pair needn't be a known or workable etch.", "surface": "CoCl₂(10-14). The reacting atom is one of the top Co atoms, chosen for its low coordination. It starts with 5 Cl as neighbours, of which no Cl is terminal.", "notation": "Each energy is that of its equation's right side less the left, so it's negative where energy is released. What isn't in square brackets is a gas. THF is tetrahydrofuran.", "series": [{"series": "On chlorides, heavier halides and chlorinated surfaces, a metal atom takes 2 THF", "what_changes": "the surface", "here": "CoCl₂(10-14)"}, {"series": "On the (10-14) face of a dichloride of the CdCl₂ type, a metal atom takes 2 THF", "what_changes": "the compound", "here": "CoCl₂"}, {"series": "On CoCl₂(10-14), one Co atom takes 2 of a neutral base", "what_changes": "the ligand", "here": "THF"}, {"series": "On CoCl₂(10-14), one Co atom takes one THF after another", "what_changes": "their number", "here": 2}], "method": {"slab": "The slab was cut from the crystal, at r²SCAN+rVV10's lattice, as a stoichiometric and nonpolar one whose ending the learned potential PET-MAD chose. Both its sides were relaxed in r²SCAN+rVV10 before its lowest atoms were held. Its ions start in high spin, all parallel. The searches for lower electronic states keep that order, and no Hubbard U is used. For this record DFT relaxed all but the 18 held atoms of the slab's 72 (Co₂₄Cl₄₈), in a periodic cell of 12.70 by 12.70 Å at 67° (1.49 nm²) that is 27.5 Å high.", "dft": "Plane-wave PAW DFT in our DFT code, with a cutoff of 570 eV (around which the plane waves fade out), the Γ point alone, Gaussian smearing of 0.02 eV and a dipole correction. Each gas is one molecule in a box, at the same cutoff. Structures were converged on r²SCAN+rVV10's own forces, to 0.03 eV/Å unless a doubt says otherwise, by our optimiser, in which a learned potential only chooses the next point. Each energy is then a single point with a search for lower electronic states, magnetic ones included. The values in HSE06-D3(BJ), rev-vdW-DF2, RPBE and ωB97M-V are such single points on r²SCAN+rVV10's structures, and not those methods' own minima or saddles. RPBE has no dispersion term, so can put a state that dispersion binds, as it does a large adsorbed molecule, far too high.", "search": "Each changed surface was searched with the potential PET-MAD-S 1.6, learned from r²SCAN without spin, with D3(BJ) added, in 144 to 480 relaxations from random starts, short hot dynamics, ligands placed anew and hops of anions. That potential was shown Mg in place of Co, and Zn for the reacting atom. The lowest forms were then annealed and ranked again by a second learned potential, for further starts. Only forms in which every ligand is whole and bonded to the reacting atom, and no other metal atom has moved by over 1.6 Å, were counted. Those counts include a deeper search, from new starts and with more moves of anions, for the surface with 2 THF on its Co atom and the surface without its Co atom and 2 Cl. The vacancy was also searched without the limit on moves, which gained 0.1 eV at most. More starts were then made from these states' forms and their relatives' (with other ligands, or more or fewer, on this slab or a like one), and most were first relaxed and ranked with a second learned potential. Such a start led DFT to the given form of [the surface with 2 THF on its Co atom]. This record's counts and times leave out that ranking, and the starts that weren't kept. Molecules' shapes and spins were searched with the learned potential OrbMol-v2. DFT relaxed the lowest one or few of each, and its own lowest is given. A lower form may exist.", "crystal": "The bulk crystal is CoCl₂ in the space group R-3m, relaxed in r²SCAN+rVV10, with a 7×7×7 mesh of k-points. It starts as a ferromagnet, and its largest moment in μB ends at 2.7 in HSE06-D3(BJ), 2.5 in RPBE, 2.5 in rev-vdW-DF2, 2.6 in r²SCAN+rVV10 and 2.7 in ωB97M-V."}, "known_errors": ["This sort of step hasn't been checked against measurements on surfaces.", "A search with twice the effort and another seed led DFT to a form of one of the changed surfaces over 0.1 eV lower in 11 of 46 repeated cases (by up to 1.33 eV). Those repeats were made without any deeper search. On halides, slabs with 1.5 to 2.1 times the atoms changed 12 cases' energies by 0.076 eV on average (2.1% of their mean size), and by at most 0.22. VASP, on the same structures and where it found the same total moments, changed 26 cases' energies by 0.035 eV on average (1.3% of their mean size), and by at most 0.18. A finer k-mesh changed 24 cases' energies by 0.007 eV on average (0.2% of their mean size), and by at most 0.08.", "With two or more ligands on the atom, one search alone can miss a far lower form. ", "Molecules and crystals passed our check of the changes between like cases, against measured or tabulated enthalpies, which include the vibrations that these energies lack. r²SCAN+rVV10's mean errors, with their shares of the enthalpies' mean size, were 0.17 eV (5%) for 19 sublimations of halides, 0.10 eV (9%) for 13 gaseous dimers and adducts, 0.31 eV (33%) for 9 gas reactions that each exchange two to four F for Cl (half of it from InF₃ alone) and 0.33 eV (35%) for 4 reactions that form gaseous acetylacetonates. In the first two groups its values mostly lie above the enthalpies. On r²SCAN+rVV10's structures the four shares were 4, 8, 50 and 52% in HSE06-D3(BJ); 11, 10, 39 and 46% in rev-vdW-DF2; 43, 42, 41 and 53% in RPBE; 4, 5, 35 and 24% in ωB97M-V.", "Energies are electronic ones, extrapolated to no smearing, with no zero-point, thermal or entropy terms and no spin–orbit coupling. They hold for this slab and coverage, and the slab's size wasn't varied for this case.", "These are differences between minima. No barrier was calculated, nor any decomposition of the ligands, and each gas is the one written molecule, though some would condense or form larger ones."], "values": [{"quantity": "energy to take up the last ligand", "definition": "[the surface with 1 THF on its Co atom] + THF → [the surface with 2 THF on its Co atom]", "eV": {"r²SCAN+rVV10": -0.48, "HSE06-D3(BJ)": -0.33, "rev-vdW-DF2": -0.47, "RPBE": 0.54}, "agreement": "The 3 methods with dispersion agree on the sign, and span 0.15 eV, or 31% of r²SCAN+rVV10's value. RPBE, without dispersion, has the opposite sign to r²SCAN+rVV10."}, {"quantity": "energy for the atom to leave with its ligands", "definition": "[the surface with 2 THF on its Co atom] → [the surface without its Co atom and 2 Cl] + CoCl₂(THF)₂", "eV": {"r²SCAN+rVV10": 2.24, "HSE06-D3(BJ)": 2.32, "rev-vdW-DF2": 1.77, "RPBE": -0.35}, "agreement": "The 3 methods with dispersion agree on the sign, and span 0.55 eV, or 25% of r²SCAN+rVV10's value. RPBE, without dispersion, has the opposite sign to r²SCAN+rVV10."}, {"quantity": "energy for the atom to leave as its plain halide", "definition": "[the starting surface] → [the surface without its Co atom and 2 Cl] + CoCl₂", "eV": {"r²SCAN+rVV10": 2.85, "HSE06-D3(BJ)": 3.03, "rev-vdW-DF2": 2.12, "RPBE": 0.88, "ωB97M-V": 3.11}, "agreement": "The 4 methods with dispersion agree on the sign, and span 0.99 eV, or 35% of r²SCAN+rVV10's value. RPBE, without dispersion, has the same sign as r²SCAN+rVV10."}, {"quantity": "energy of the whole removal from this site", "definition": "[the starting surface] + 2 THF → [the surface without its Co atom and 2 Cl] + CoCl₂(THF)₂", "eV": {"r²SCAN+rVV10": 0.74, "HSE06-D3(BJ)": 1.06, "rev-vdW-DF2": 0.41, "RPBE": 0.02, "ωB97M-V": 1.01}, "agreement": "The 4 methods with dispersion agree on the sign, and span 0.65 eV, or 88% of r²SCAN+rVV10's value."}, {"quantity": "energy of the whole removal from the bulk crystal", "definition": "[one Co atom's share of the bulk crystal] + 2 THF → CoCl₂(THF)₂", "eV": {"r²SCAN+rVV10": 0.2, "HSE06-D3(BJ)": 0.39, "rev-vdW-DF2": 0.18, "RPBE": -0.09, "ωB97M-V": 0.28}, "agreement": "The 4 methods with dispersion agree on the sign, and span 0.21 eV, or 105% of r²SCAN+rVV10's value. RPBE, without dispersion, has the opposite sign to r²SCAN+rVV10."}], "notes": ["With 2 THF, a form with a ligand on a neighbouring atom may lie lower.", "With 2 THF, 1 of the surface's own Cl has gone to a new site, and that state's energy includes this, on which the methods can differ much.", "HSE06-D3(BJ)'s values are less sure, since the program warned of the starting surface, the surface with 1 THF on its Co atom, the surface with 2 THF on its Co atom and the surface without its Co atom and 2 Cl (dispersion reference change).", "D3's coefficients for Co switch near these structures, by a step of about 0.05 eV for each such atom, so HSE06-D3(BJ)'s values, and any that build on them, are less sure."], "states": {"about": "All of these are r²SCAN+rVV10's, unless a key names another method. An atom's number is its place in the cell, and a bonded neighbour is any atom within about 1.3 times the sum of the covalent radii. Atoms' moments are Hirshfeld's. A slab's gap and edges are those of the whole thin slab at its k-points, surface states and underside included, so they aren't the material's own. Where a molecule has no bound empty level, its LUMO is a state of its box. The dipole is the whole cell's, and is positive where its positive end is on top. Numbers differ from state to state. Positions are those of the reacting atom, its ligands and their bonded neighbours, or of the atoms around a vacancy, with the vacuum along +z.", "each": [{"state": "the starting surface", "formula": "Co₂₄Cl₄₈", "bonded_neighbours_Å": {"Co15": "Cl63 2.32, Cl62 2.32, Cl44 2.35, Cl60 2.49, Cl45 2.49"}, "bonds_that_tie_it_to_the_surface_Å": {"Co15": [2.32, 2.32, 2.35, 2.49, 2.49]}, "bader_charges_e": {"Co15": 1.21}, "moments_muB": {"cell": 72.0, "Co15": 2.64, "sizes on the other Co": "2.62 to 2.64"}, "gap_eV": {"r²SCAN+rVV10": 1.56, "HSE06-D3(BJ)": 3.9}, "band_edges_from_the_vacuum_eV": {"r²SCAN+rVV10": {"highest_filled": -6.66, "lowest_empty": -5.1}, "HSE06-D3(BJ)": {"highest_filled": -7.62, "lowest_empty": -3.72}}, "dipole_e_Å": 0.01, "positions_Å": "Co15 14.56 9.95 13.64; Cl44 14.70 9.74 11.30; Cl45 14.06 7.51 13.74; Cl60 17.00 9.46 13.74; Cl62 15.25 12.11 14.14; Cl63 12.31 10.15 14.15"}, {"state": "the surface with 1 THF on its Co atom", "formula": "Co₂₄C₄H₈OCl₄₈", "other_starts_relaxed_by_dft_lie_higher_by_eV": [0.02, 0.02, 0.05], "bonded_neighbours_Å": {"Co15": "O73 2.03, Cl62 2.40, Cl63 2.40, Cl44 2.49, Cl45 2.50, Cl60 2.50"}, "bonds_that_tie_it_to_the_surface_Å": {"Co15": [2.4, 2.4, 2.49, 2.5, 2.5]}, "ligands'_bonds_to_metal_atoms_Å": ["THF: O73–Co15 2.03"], "rise_from_its_starting_place_Å": 0.3, "bader_charges_e": {"Co15": 1.27, "O73": -1.1, "sum over the ligands": 0.08}, "moments_muB": {"cell": 72.0, "Co15": 2.63, "sizes on the other Co": "2.62 to 2.64"}, "gap_eV": {"r²SCAN+rVV10": 1.39, "HSE06-D3(BJ)": 3.89}, "dipole_e_Å": 0.85}, {"state": "the surface with 2 THF on its Co atom", "formula": "Co₂₄C₈H₁₆O₂Cl₄₈", "other_starts_relaxed_by_dft_lie_higher_by_eV": [0.09, 0.09, 0.11, 0.41], "bonded_neighbours_Å": {"Co15": "O73 2.02, O86 2.10, Cl45 2.41, Cl63 2.43, Cl60 2.50, Cl44 2.57"}, "bonds_that_tie_it_to_the_surface_Å": {"Co15": [2.41, 2.43, 2.5, 2.57]}, "ligands'_bonds_to_metal_atoms_Å": ["THF: O73–Co15 2.02", "THF: O86–Co15 2.10"], "rise_from_its_starting_place_Å": 0.62, "bader_charges_e": {"Co15": 1.31, "O73": -1.11, "O86": -1.09, "sum over the ligands": 0.13}, "moments_muB": {"cell": 72.0, "Co15": 2.65, "sizes on the other Co": "2.60 to 2.64"}, "gap_eV": {"r²SCAN+rVV10": 1.18, "HSE06-D3(BJ)": 3.72}, "band_edges_from_the_vacuum_eV": {"r²SCAN+rVV10": {"highest_filled": -5.74, "lowest_empty": -4.56}, "HSE06-D3(BJ)": {"highest_filled": -6.98, "lowest_empty": -3.26}}, "dipole_e_Å": 0.56, "positions_Å": "Co15 14.64 9.42 14.26; Cl44 14.68 9.72 11.71; Cl45 14.02 7.15 13.71; Cl60 17.10 9.50 13.84; Cl63 12.24 9.80 14.39; O73 14.84 11.26 15.05; C74 14.36 11.54 16.40; C75 14.20 13.05 16.46; C76 15.26 13.51 15.47; C77 15.07 12.52 14.35; H78 15.13 11.17 17.08; H79 13.43 10.99 16.55; H80 14.35 13.43 17.47; H81 13.20 13.34 16.12; H82 15.14 14.54 15.14; H83 16.25 13.40 15.91; H84 14.19 12.74 13.74; H85 15.93 12.38 13.69; O86 14.98 8.62 16.18; C87 16.21 7.83 16.41; C88 15.89 6.95 17.59; C89 14.40 6.68 17.40; C90 13.90 8.04 16.96; H91 17.02 8.54 16.57; H92 16.40 7.24 15.51; H93 16.49 6.04 17.59; H94 16.07 7.48 18.53; H95 14.24 5.94 16.61; H96 13.90 6.33 18.31; H97 13.01 8.01 16.33; H98 13.71 8.71 17.81"}, {"state": "THF", "formula": "C₄H₈O", "bader_charges_e": {"O1": -1.09}}, {"state": "the surface without its Co atom and 2 Cl", "formula": "Co₂₃Cl₄₆", "other_starts_relaxed_by_dft_lie_higher_by_eV": [0.93], "bonded_neighbours_Å": {"Cl43": "Co7 2.34, Co23 2.34", "Cl59": "Co10 2.22, Co23 2.44", "Cl60": "Co16 2.22, Co7 2.44", "Co23": "Cl43 2.34, Cl53 2.43, Cl59 2.44, Cl56 2.50, Cl50 2.50, Cl48 2.52", "Co7": "Cl43 2.34, Cl53 2.43, Cl60 2.44, Cl45 2.50, Cl32 2.51, Cl30 2.52", "Co10": "Cl59 2.22, Cl58 2.27, Cl57 2.29, Cl56 2.29", "Co16": "Cl60 2.22, Cl61 2.27, Cl47 2.29, Cl45 2.29"}, "moments_muB": {"cell": 69.0, "sizes on the other Co": "2.60 to 2.64"}, "gap_eV": {"r²SCAN+rVV10": 1.39, "HSE06-D3(BJ)": 3.7}, "dipole_e_Å": 0.09, "positions_Å": "Co7 14.15 7.48 11.44; Co10 18.08 11.65 13.58; Co16 11.62 7.37 13.58; Co23 16.99 9.37 11.44; Cl43 14.69 9.75 11.33; Cl59 17.01 9.72 13.85; Cl60 13.81 7.60 13.85"}, {"state": "CoCl₂(THF)₂", "formula": "CoC₈H₁₆O₂Cl₂", "other_starts_relaxed_by_dft_lie_higher_by_eV": [0.03, 0.1, 0.11], "bonded_neighbours_Å": {"Co1": "O4 2.04, O17 2.04, Cl3 2.18, Cl2 2.18"}, "bader_charges_e": {"Co1": 1.23, "Cl2": -0.68, "Cl3": -0.68, "O4": -1.09, "O17": -1.09}, "moments_muB": {"molecule": 3.0, "Co1": 2.6, "Cl2": 0.13, "Cl3": 0.13}, "homo_lumo_gap_eV": {"r²SCAN+rVV10": 2.02, "HSE06-D3(BJ)": 4.57}, "positions_Å": "Co1 8.95 10.47 8.94; Cl2 9.98 10.19 10.84; Cl3 6.85 10.08 8.46; O4 9.38 12.39 8.37; C5 8.66 12.84 7.19; C6 7.42 13.58 7.70; C7 7.65 13.70 9.23; C8 9.12 13.39 9.39; H9 9.34 13.51 6.64; H10 8.44 11.96 6.59; H11 6.51 13.00 7.50; H12 7.33 14.55 7.23; H13 7.05 12.95 9.76; H14 7.39 14.69 9.61; H15 9.75 14.26 9.16; H16 9.41 12.96 10.34; O17 10.02 9.52 7.48; C18 9.66 8.13 7.26; C19 10.45 7.38 8.31; C20 11.77 8.18 8.40; C21 11.46 9.51 7.70; H22 9.96 7.87 6.24; H23 8.57 8.07 7.36; H24 9.93 7.42 9.27; H25 10.61 6.34 8.04; H26 12.05 8.35 9.44; H27 12.59 7.67 7.89; H28 11.94 9.59 6.72; H29 11.70 10.39 8.29"}, {"state": "CoCl₂", "formula": "CoCl₂", "bonded_neighbours_Å": {"Co1": "Cl2 2.06, Cl3 2.06"}, "bader_charges_e": {"Co1": 1.06, "Cl3": -0.53}, "moments_muB": {"molecule": 3.0, "Co1": 2.58, "Cl2": 0.21, "Cl3": 0.21}}]}, "run_times": ["r²SCAN+rVV10 relaxation in our DFT code, with the learned potential PET-MAD choosing the steps, 14 runs (69 to 98 atoms): 333 to 2,266 s each on 16 vCPUs (AMD EPYC, AMD EPYC 9755, Intel Xeon).", "r²SCAN+rVV10 single point in our DFT code, with a search for lower electronic states, 14 runs (69 to 98 atoms): 234 to 2,960 s each on 16 vCPUs (AMD EPYC, AMD EPYC 9755, Intel Xeon, Intel Xeon 6975P-C).", "search for low forms with the learned potential PET-MAD and D3(BJ), 7 runs (69 to 98 atoms): 965 to 1,949 s each on 16 vCPUs (AMD EPYC, Intel Xeon).", "search for low forms with the learned potential PET-MAD and D3(BJ) (72 atoms): 906 s on 32 vCPUs (Intel Xeon).", "rev-vdW-DF2 single point in our DFT code, with a search for lower electronic states, 5 runs (69 to 98 atoms): 100 to 417 s each on 16 vCPUs (AMD EPYC, AMD EPYC 9755, Intel Xeon).", "RPBE single point in our DFT code, with a search for lower electronic states, 5 runs (69 to 98 atoms): 73 to 634 s each on 16 vCPUs (AMD EPYC, AMD EPYC 9755, Intel Xeon).", "HSE06-D3(BJ) single point in our DFT code, with a search for lower electronic states, 4 runs (69 to 98 atoms): 38 to 77 s each on one H100.", "ωB97M-V single point in our DFT code, with a search for lower electronic states, 3 runs (69 to 72 atoms): 124 to 126 s each on one H200.", "anneals by molecular dynamics, and relaxations with a learned potential, and not DFT, 4 runs (69 to 98 atoms): 31 to 108 s each on one shared H100.", "ωB97M-V single point in our DFT code, with a search for lower electronic states (85 atoms): 211 s on one H100.", "search for a molecule's low forms with the learned potential OrbMol-v2, 3 runs (3 to 29 atoms): 11 to 240 s each on 8 vCPUs (AMD EPYC, Intel Xeon).", "r²SCAN+rVV10 relaxation of a molecule in our DFT code, with the learned potential OrbMol-v2 choosing the steps, 6 runs (3 to 29 atoms): 16 to 1,489 s each on 16 vCPUs (AMD EPYC, Intel Xeon).", "r²SCAN+rVV10 single point of a molecule in our DFT code, with a search for lower electronic states, 2 runs (3 to 13 atoms): 41 to 79 s each on 8 vCPUs (AMD EPYC).", "rev-vdW-DF2 single point of a molecule in our DFT code, with a search for lower electronic states, 2 runs (3 to 13 atoms): 26 to 40 s each on 8 vCPUs (AMD EPYC).", "RPBE single point of a molecule in our DFT code, with a search for lower electronic states, 2 runs (3 to 13 atoms): 13 to 25 s each on 8 vCPUs (AMD EPYC).", "HSE06-D3(BJ) single point of a molecule in our DFT code, with a search for lower electronic states (13 atoms): 38 s on 8 vCPUs (AMD EPYC).", "a run of our DFT code that needed more memory (13 atoms): 41 s on 8 vCPUs (AMD EPYC).", "ωB97M-V single point of a molecule in our DFT code, with a search for lower electronic states, 2 runs (3 to 13 atoms): 18 to 27 s each on one H200.", "r²SCAN+rVV10 single point of a molecule in our DFT code, with a search for lower electronic states, 4 runs (29 atoms): 140 to 191 s each on 16 vCPUs (AMD EPYC, Intel Xeon).", "rev-vdW-DF2 single point of a molecule in our DFT code, with a search for lower electronic states (29 atoms): 67 s on 16 vCPUs (AMD EPYC).", "RPBE single point of a molecule in our DFT code, with a search for lower electronic states (29 atoms): 230 s on 16 vCPUs (Intel Xeon).", "HSE06-D3(BJ) single point of a molecule in our DFT code, with a search for lower electronic states (29 atoms): 38 s on one H100.", "ωB97M-V single point of a molecule in our DFT code, with a search for lower electronic states (29 atoms): 49 s on one H100.", "HSE06-D3(BJ) single point of a molecule in our DFT code, with a search for lower electronic states (3 atoms): 17 s on one H200.", "HSE06-D3(BJ) single point in our DFT code, with a search for lower electronic states (69 atoms): 52 s on one H200.", "r²SCAN+rVV10 single point of the bulk crystal in our DFT code, with a search for lower electronic states (3 atoms): 8 s on 16 vCPUs (AMD EPYC).", "rev-vdW-DF2 single point of the bulk crystal in our DFT code, with a search for lower electronic states (3 atoms): 6 s on 16 vCPUs (AMD EPYC).", "RPBE single point of the bulk crystal in our DFT code, with a search for lower electronic states (3 atoms): 6 s on 16 vCPUs (AMD EPYC).", "HSE06-D3(BJ) single point of the bulk crystal in our DFT code, with a search for lower electronic states (3 atoms): 100 s on 16 vCPUs (AMD EPYC).", "ωB97M-V single point of the bulk crystal in our DFT code, with a search for lower electronic states (3 atoms): 30 s on one H200."]}